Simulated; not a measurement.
{"formula": "NiIrIn2", "space_group": "P4/mmm", "property": "relaxed structure and formation energy", "method": {"name": "r²SCAN", "program": "our DFT code", "known_error": "On alloys and other crystals with few anions or none in our tests, it missed measured formation enthalpies by 0.05 eV per atom and volumes by 1.5% on average. Its competing phases and elements may have used any of our builds. Put on one zero, their energies agreed within 0.13 meV per atom in nine of ten, but about one magnetic run in fifty ended in another state."}, "notes": ["A learned potential took the relaxation's first steps, and DFT finished it. No distortion of lower symmetry was looked for, except any that an order of spins or orbitals brings, so the crystal may be unstable against one.", "The values with spin–orbit coupling rest on a further run, with no atom moved. All the others leave it out. In our tests on six compounds, our DFT code and VASP differed by 0.01 eV per atom on average in the coupling's effect on the formation energy.", "The hull is built from a list of measured and predicted phases of these elements, in the same method. Most of those were relaxed by a learned potential and then loosely by DFT, which in a few left the potential's cell as it was.", "In our tests the cohesive energies of 22 transition metals missed by 0.4 eV per atom on average, and a compound carries its elements' errors in proportion.", "The states at the Fermi level are averaged over about 0.1 eV.", "The formation energy is relative to ferromagnetic fcc Ni, fcc Ir and tetragonal In.", "Our list of phases has no other structure of this formula, so none was compared."], "structure": {"cell": {"a": 3.084, "c": 6.714}, "sites": [["Ni", "1a", 0, 0, 0], ["Ir", "1b", 0, 0, 0.5], ["In", "2h", 0.5, 0.5, 0.2388]], "relaxed_in": "r²SCAN", "before_relaxation": {"source": "a guess, made by putting other elements into a structure that a learned potential had relaxed, and scaling its cell", "space_group": "P4/mmm", "cell": {"a": 3.203, "c": 6.339}, "sites": [["Ni", "1a", 0, 0, 0], ["Ir", "1b", 0, 0, 0.5], ["In", "2h", 0.5, 0.5, 0.2363]]}}, "values": {"formation_energy_eV_per_atom": -0.122, "energy_above_hull_meV_per_atom": 97, "cohesive_energy_eV_per_atom": 4.27, "band_gap_eV": 0.0, "states_at_fermi_level_per_eV_per_atom": 0.31, "unenhanced_sommerfeld_coefficient_mJ_per_K2_per_mol_of_atoms": 0.73, "density_g_per_cm3": 12.5, "volume_Å3_per_atom": 15.96, "magnetic_order": "none", "formation_energy_with_spin_orbit_eV_per_atom": -0.11, "band_gap_with_spin_orbit_eV": 0.0, "states_at_fermi_level_with_spin_orbit_per_eV_per_atom": 0.32, "dimensions_of_bonding": 3, "is_polar": false, "nearest_neighbours_Å": {"Ni–In": 2.71, "Ir–In": 2.8}, "neighbours": {"Ni": "8 In at 2.71 Å and 4 Ni at 3.08 Å", "Ir": "8 In at 2.80 Å and 4 Ir at 3.08 Å", "In": "4 Ni at 2.71 Å, 4 Ir at 2.80 Å and 4 In at 3.08 Å"}, "shortest_distances_of_other_pairs_Å": {"Ni–Ir": 3.36}, "lowest_mixture_of_other_formulas": [{"formula": "IrIn2", "space_group": "Fm-3m", "share_of_atoms": 0.5, "formation_energy_eV_per_atom": -0.282, "structure_is_from": "Alexandria"}, {"formula": "NiIn", "space_group": "P6/mmm", "share_of_atoms": 0.333, "formation_energy_eV_per_atom": -0.222, "structure_is_from": "the Materials Project"}, {"formula": "NiIr", "space_group": "I4_1/amd", "share_of_atoms": 0.167, "formation_energy_eV_per_atom": -0.021, "structure_is_from": "Alexandria"}], "energy_above_that_mixture_meV_per_atom": 97}, "notes_on_the_results": {"notes": ["No lower state came from starting with parallel or opposed spins."]}, "run_times": {"relaxation_and_ground_state": ["The learned potential PET-OMat, first guess at the structure, which DFT may not use (4 atoms): 10 s on 4 vCPUs (AMD EPYC).", "Our DFT code, r²SCAN single point, 10 runs: from 7 s (4 atoms, 486 k-points, light settings) to 15 s (8 atoms, 256 k-points, spin-polarised, light settings) on 4 vCPUs (AMD EPYC), summing to 1.7 min.", "Our DFT code, r²SCAN relaxation (4 atoms, 576 k-points, 8 steps): 14 s on 4 vCPUs (AMD EPYC).", "Our DFT code, r²SCAN relaxation (4 atoms, 3,150 k-points, 5 steps): 11 s on 16 vCPUs (AMD EPYC).", "Our DFT code, r²SCAN single point with band energies (4 atoms, 648 k-points, bands at 306 k-points): 12 s on 4 vCPUs (AMD EPYC).", "Our DFT code, r²SCAN single point with density of states (4 atoms, 2,250 k-points): 20 s on 4 vCPUs (AMD EPYC).", "Our DFT code, r²SCAN+SOC single point with density of states (4 atoms, 2,250 k-points): 9 s on 16 vCPUs (AMD EPYC).", "Together these used 16 vCPU-minutes."]}}